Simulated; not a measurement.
{"formula": "BiCoVO5", "space_group": "P-1", "property": "effective masses", "method": {"name": "r²SCAN+U without spin–orbit coupling or phonons, as the bare bands' conductivity masses, averaged over each edge's carriers at 300 K", "program": "The DFT code and BoltzTraP2 26.3.1"}, "notes": ["A carrier's mass is the harmonic mean over directions.", "The distance to the next band is the least at one k-point, among the states within 0.1 eV of the edge.", "Spin–orbit coupling on its heavy atoms can change the masses markedly.", "The moments are held in their order, which a real crystal may have lost at 300 K. Another order, even of nearly the same energy, can halve or double a heavy mass.", "These masses can depend strongly on the U, and with the same U two codes differed by a quarter in one of our tests. Real carriers in such a crystal may hop as small polarons, which are left out.", "The remaining notes are on the crystal's structure and ground state.", "In our tests on oxides, the gap in r²SCAN with a U missed measured ones by 0.5 eV on average, and was about as often too wide as too narrow.", "r²SCAN+U can choose the wrong magnetic order, or give one to a crystal that really has none."], "caution": "Some of these results are doubtful; see the notes after them.", "values": {"electron_mass_mₑ": 5.2, "electron_masses_by_direction_mₑ": {"at 8° from [101]": 3.1, "at 20° from [11−1]": 5.7, "at 22° from [011]": 13}, "electron_density_of_states_mass_mₑ": 7.1, "effective_density_of_conduction_states_at_300_K_per_cm3": 4.7e+20, "distance_to_the_next_conduction_band_of_its_spin_eV": 0.01, "hole_mass_mₑ": 3.7, "hole_masses_by_direction_mₑ": {"at 15° from [1−11]": 2.4, "at 11° from [111]": 3.6, "at 14° from [10−1]": 7.4}, "hole_density_of_states_mass_mₑ": 4.7, "effective_density_of_valence_states_at_300_K_per_cm3": 2.6e+20, "distance_to_the_next_valence_band_of_its_spin_eV": 0.03}, "structure": {"cell": {"a": 5.251, "b": 6.881, "c": 6.949, "alpha": 110.25, "beta": 107.5, "gamma": 96.24}, "sites": [["Bi", "2i", 0.0974, 0.2612, 0.0336], ["Co", "2i", 0.3314, 0.8734, 0.7373], ["V", "2i", 0.3394, 0.3142, 0.6079], ["O", "2i", 0.0792, 0.2793, 0.3673], ["O", "2i", 0.2312, 0.1558, 0.7292], ["O", "2i", 0.2693, 0.0026, 0.0498], ["O", "2i", 0.3818, 0.7494, 0.4418], ["O", "2i", 0.4329, 0.5817, 0.7862]], "relaxed_in": "r²SCAN+U (U = 2.3 eV on Co and 1 eV on V)", "starting_structure": "a calculated one from the Open Quantum Materials Database"}, "ground_state": {"method": "r²SCAN+U", "program": "dft", "energy_above_hull_meV_per_atom": 0, "magnetic_order": "antiferromagnetic"}, "notes_on_the_results": {"notes": ["The magnetic cell is twice as large as the crystal's primitive cell. That folds the bands, so the next band can be the same one, brought from another wavevector."], "on_the_method": {"known_error": "We have no test on magnets or on bands as narrow as its electrons' and holes', whose masses depend strongly on the functional and the U, and whose real carriers often hop as small polarons."}}, "run_times": {"this_property": ["r²SCAN+U single point with band energies, 6 runs (32 atoms, 105 k-points, spin-polarised): from 37 s (bands at 2 k-points) to 3.5 min (bands at 320 k-points) on 16 vCPUs (AMD EPYC), summing to 12 min.", "BoltzTraP2, band interpolation and Boltzmann transport (32 atoms, 24 bands, 372 irreducible k-points): 11 s on 4 vCPUs (Intel Xeon).", "Together these used 3.3 vCPU-hours."]}}